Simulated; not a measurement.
{"formula": "La3Gd5O12", "space_group": "I2_12_12_1", "property": "electronic permittivity and Born charges", "method": {"name": "HSE06 perturbation theory, with the ions held, on the structure from r²SCAN, in its magnetic order", "program": "dft", "known_error": "In our tests of HSE06 on 15 magnetic insulators, beside four in which it gave no value or didn't finish, the electronic permittivity was typically 6% from the measured one, and no crystal's mean error was much over 10%, except in two compounds of Eu, whose values were 20 and 51% too high."}, "notes": ["The indices and the reflectance, at normal incidence, hold well below the gap and above the vibrations, and the polarisability is by Clausius and Mossotti's relation. A single permittivity is a mean over directions, and the single index and the reflectance follow from the mean electronic permittivity. The principal indices are listed lowest first, and the birefringence is their spread.", "Tensors have x along a and y in the plane of a and b, and a Born tensor is that of the atom at its site's listed position, with a row for each direction of the field. An element's sites are numbered in the structure's order.", "The structure's stability wasn't tested in HSE06.", "The remaining notes are on the crystal's structure and ground state.", "The gap in r²SCAN is typically 20 to 30% too narrow, by our tests.", "r²SCAN can choose the wrong magnetic order, or give one to a crystal that really has none."], "caution": "The crystal's structure or ground state is in some doubt; see the notes after the results.", "values": {"electronic_permittivity": 3.74, "refractive_index": 1.93, "principal_refractive_indices": [1.931, 1.935, 1.935], "birefringence": 0.004, "reflectance_below_the_gap": 0.101, "electronic_polarisability_Å3_per_formula_unit": 38.1, "electronic_permittivity_tensor": [[3.75, 0, 0], [0, 3.73, 0], [0, 0, 3.75]], "born_charges_e": [{"site": "La1", "mean": 3.95, "tensor": [[3.81, 0, 0], [0, 4.06, 0.46], [0, 0.41, 3.99]]}, {"site": "La2", "mean": 4.03, "tensor": [[4.02, -0.48, -0.49], [-0.5, 3.99, -0.55], [-0.48, -0.56, 4.08]]}, {"site": "Gd1", "mean": 3.71, "tensor": [[3.48, 0, 0], [0, 3.9, -0.36], [0, -0.33, 3.75]]}, {"site": "Gd2", "mean": 3.72, "tensor": [[3.77, 0, -0.31], [0, 3.55, 0], [-0.37, 0, 3.84]]}, {"site": "Gd3", "mean": 3.71, "tensor": [[3.72, 0, 0.32], [0, 3.54, 0], [0.38, 0, 3.88]]}, {"site": "Gd4", "mean": 3.73, "tensor": [[3.89, 0.41, 0], [0.34, 3.77, 0], [0, 0, 3.52]]}, {"site": "Gd5", "mean": 3.71, "tensor": [[3.96, -0.41, 0], [-0.37, 3.67, 0], [0, 0, 3.51]]}, {"site": "O1", "mean": -2.54, "tensor": [[-2.37, 0.01, -0.3], [0.03, -2.47, -0.31], [-0.21, -0.27, -2.77]]}, {"site": "O2", "mean": -2.57, "tensor": [[-2.46, 0.02, -0.3], [0, -2.43, 0.26], [-0.22, 0.24, -2.81]]}, {"site": "O3", "mean": -2.53, "tensor": [[-2.77, -0.19, -0.25], [-0.29, -2.37, -0.01], [-0.29, 0.01, -2.46]]}, {"site": "O4", "mean": -2.58, "tensor": [[-2.84, 0.22, -0.31], [0.28, -2.4, -0.01], [-0.29, -0.05, -2.5]]}, {"site": "O5", "mean": -2.55, "tensor": [[-2.47, 0.29, -0.01], [0.25, -2.79, 0.14], [-0.05, 0.22, -2.4]]}, {"site": "O6", "mean": -2.52, "tensor": [[-2.42, -0.29, 0], [-0.26, -2.77, -0.2], [-0.03, -0.28, -2.38]]}]}, "structure": {"cell": {"a": 11.013, "b": 11.004, "c": 11.021}, "sites": [["La", "4a", 0.0259, 0, 0.25], ["La", "8d", 0.2456, 0.248, 0.747], ["Gd", "4a", 0.5291, 0, 0.25], ["Gd", "4b", 0.25, 0.0315, 0], ["Gd", "4b", 0.25, 0.5278, 0], ["Gd", "4c", 0, 0.25, 0.4737], ["Gd", "4c", 0, 0.25, 0.9696], ["O", "8d", 0.1031, 0.355, 0.6204], ["O", "8d", 0.1104, 0.1524, 0.1169], ["O", "8d", 0.1187, 0.1044, 0.8536], ["O", "8d", 0.1246, 0.3897, 0.3583], ["O", "8d", 0.1464, 0.1199, 0.3989], ["O", "8d", 0.1462, 0.3803, 0.8935]], "relaxed_in": "r²SCAN", "starting_structure": "a guess, made by putting other elements into another crystal's structure, and relaxing or resizing it with learned potentials"}, "ground_state": {"method": "r²SCAN", "program": "dft", "energy_above_hull_meV_per_atom": 14, "magnetic_order": "ferrimagnetic", "kind_of_order_is_decided_in_this_method": false}, "notes_on_the_results": {"notes": ["The remaining notes are on the crystal's structure and ground state.", "The magnetic order is undecided, since the lowest states are too close to rank with confidence.", "The gap depends on the order: in r²SCAN and on the same k-points, another state, with opposed spins and no net moment, has a gap that is 0.05 eV wider."]}, "run_times": {"this_property": ["HSE06 single point (40 atoms, 4 k-points, spin-polarised): 1.8 min on 16 vCPUs (Intel Xeon).", "HSE06 DFPT permittivity and Born charges with their ground state (40 atoms, 4 k-points, further k-points of its own for the field's response, spin-polarised): 16 min on 32 vCPUs (Intel Xeon).", "Together these used 9.1 vCPU-hours."]}}